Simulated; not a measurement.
{"step": "ScBr* → Sc* + Br*", "face": "ScSi(010)", "about": "Part of a network of reactions for the thermal atomic layer deposition of ScSi on itself. The slab was cut from the crystal at rev-vdW-DF2's lattice (a = 3.975, b = 9.870, c = 3.658 Å), and is 7.6 Å thick, with its lowest 50% of atoms held and Sc and Si outermost. In rev-vdW-DF2 it had the lowest surface energy of 26 endings of 9 low-index faces that aren't polar, each in its smallest cell, at chemical potentials midway between those of the film's equilibria with its two neighbouring solids. In rev-vdW-DF2's tests of this slab with Cl, CO and an adatom, a finer k-mesh than the energies' moved an energy of adsorption by up to 0.01 eV (0.6%), a wider cell (where the site was the same) by 0.007 eV (0.3%), and more held layers by 0.02 eV (1.1%), where the percentages are of those energies' mean size. Its low work function can bring the program's warning of density in the vacuum, but 7.5 Å more vacuum moved the energies of HN(CH₃)₂, CH₃ and Br by at most 0.001 eV (0.1% of their binding).", "method": "Plane-wave PAW DFT in our DFT code. rev-vdW-DF2 made the structures and vibrations, from starts that learned potentials proposed, and r²SCAN+rVV10, optB88-vdW and RPBE are single points on those structures. optB88-vdW is close kin to rev-vdW-DF2, so their agreement shows little, and RPBE has no dispersion, so it binds large fragments too weakly. A star marks what is adsorbed. Each fragment is alone in its cell on a clean face, where a film that grows is crowded and rough. Energies are electronic, with no zero-point energy unless they say so. The slab is Sc32Si32, with its lowest 32 atoms held, in a cell of 1.16 nm² by 22.5 Å, with a dipole correction. Its k-mesh is 2×2 shifted for structures and 3×3 for energies, which are extrapolated from a Gaussian smearing of 0.2 eV. Each energy had a search for lower electronic states. rev-vdW-DF2's also tested for a magnet, and the other methods have spin only where it found one. Wavenumbers are with the slab held still, so by the reduced mass the stretch of a bond to one of its atoms is too low, by up to about half where that atom is much the lighter. Reactants and products are each at their lowest found, and apart, from runs that aren't among those timed here. Atoms count as bonded within 1.22 times the sum of their covalent radii plus 0.1 Å, and hollows of different stacking aren't told apart.", "search": "The learned potential PET-MAD began 18 scans and 40 guesses with the bonds half made, and refined the lowest, which it also tried at 24 other places. Another learned potential climbed from 32 copies of the lowest tops. DFT tried 2 of the lowest paths, and a lower one may exist. Moves between sites and conformers are taken to be faster than the step. One calculator jumped between all these structures, which is the likely cause of any warning on its trajectory's energy.", "known_errors": ["Against 15 barriers of small molecules on Ru, Rh, Ir and NiAl, derived from measurements (three are those of functionals that match molecular beams, one of them RPBE), the mean absolute error was 0.41 eV (46% of the mean size) in rev-vdW-DF2, 0.50 (55%) in r²SCAN+rVV10, 0.35 (39%) in optB88-vdW and 0.16 (18%) in RPBE. On average rev-vdW-DF2 put the 7 from the gas 0.56 eV (77%) too low, the 5 splittings on the surface 0.29 eV (31%) too low and the 3 recombinations 0.28 eV (22%) too high. In rev-vdW-DF2, 29 differences between them of over 0.2 eV (0.87 on average) were 58% off, and 86% had the right sign. So rev-vdW-DF2 missed our pass mark (0.2 eV and 25%, with differences under 50% off and 85% right in sign). RPBE met it. Trends between faces are barely tested. No measured case had a halogen, a precursor or a large ligand, or was on Mo or a silicide.", "In all 26 whole reactions that were checked against tabulated enthalpies (of metal halides, carbonyls and RuO₄), all four methods put the way from the gaseous precursor to the film too far uphill, by a mean 1.6 to 1.9 eV a molecule (47% to 57% of the mean size). Their spread doesn't show this error, and how it's shared among the steps is unknown.", "A random 162 steps were searched again on PET-MAD alone, about three times as hard and from another seed. In rev-vdW-DF2 its top was over 0.1 eV lower (about 14% of a typical barrier) in 24, and that much higher in 11. Only 10 of the lower ones were converged saddles that lead to the products, and those were at most 0.5 eV lower.", "As a test of the program alone, VASP made r²SCAN+rVV10 single points on the same structures for 1099 steps of smaller fragments without spin. Its barriers differed from our DFT code's by a mean 0.004 eV (0.6% of their mean size), and by at most 0.03."], "outcome": "The top is a saddle that was converged on DFT's forces, with a negative curvature along its mode. DFT relaxations from its two sides gave the structures before and after it. Those could stop at 0.05 eV/Å, so either may be a shelf and no true minimum.", "top_above_the_reactants_eV": {"rev-vdW-DF2": 0.59, "r²SCAN+rVV10": 0.69, "optB88-vdW": 0.58, "RPBE": 0.61, "range": "0.11 eV, 18% of their mean size (0.11 eV without RPBE)"}, "reaction_energy_eV": {"rev-vdW-DF2": 0.48, "r²SCAN+rVV10": 0.64, "optB88-vdW": 0.48, "RPBE": 0.49, "range": "0.16 eV, 31% of their mean size (0.16 eV without RPBE)", "signs": "agree"}, "rates": {"about": "By transition-state theory, at kT/h over the highest in free energy of the top and the two sides, with no tunnelling, diffusion or count of equivalent paths. Where two fragments meet, a constant is per site, and is to be multiplied by both coverages. The adsorbate's atoms vibrate harmonically on a rigid slab, with imaginary modes and those under 50 cm⁻¹ raised to that, which understates the entropy of what is loosely bound.", "°C": [200, 300, 400], "forward": {"rev-vdW-DF2_zero_point_change_to_the_top_eV": -0.01, "rev-vdW-DF2_prefactor_over_the_top_at_300_°C_per_s": "3.2e+12", "log10_rate_constant_per_s": {"rev-vdW-DF2": [6.4, 7.4, 8.2], "r²SCAN+rVV10": [5.2, 6.5, 7.4], "optB88-vdW": [6.4, 7.5, 8.2], "RPBE": [6.1, 7.2, 8.0], "range": [1.2, 1.0, 0.8], "range_without_RPBE": [1.2, 1.0, 0.8]}}, "backward": {"rev-vdW-DF2_zero_point_change_to_the_top_eV": -0.01, "rev-vdW-DF2_prefactor_over_the_top_at_300_°C_per_s": "2.2e+12", "log10_rate_constant_per_s": {"rev-vdW-DF2": [11.3, 11.5, 11.6], "r²SCAN+rVV10": [11.9, 12.0, 12.0], "optB88-vdW": [11.3, 11.5, 11.6], "RPBE": [11.1, 11.3, 11.5], "range": [0.8, 0.7, 0.5], "range_without_RPBE": [0.6, 0.5, 0.4]}}}, "in_rev-vdW-DF2": {"apart": {"ScBr*": "Sc to 4 Sc and 1 Si; Br to 1 Sc", "Sc*": "Sc to 4 Sc and 1 Si", "Br*": "Br to 2 Sc"}, "along_the_path": {"before": {"eV_against_the_top_on_the_structures_mesh": -0.57, "parting_Sc1–Br2_Å": 2.61, "bonded": "Sc to 4 Sc and 1 Si; Br to 1 Sc"}, "top": {"eV_against_the_top_on_the_structures_mesh": 0.0, "parting_Sc1–Br2_Å": 3.69, "bonded": "Sc to 4 Sc and 1 Si; Br to 2 Sc"}, "after": {"eV_against_the_top_on_the_structures_mesh": -0.01, "parting_Sc1–Br2_Å": 4.09, "bonded": "Sc to 4 Sc and 1 Si; Br to 2 Sc"}}, "at_the_top": {"bonds_to_the_slab_Å": {"Sc1–Si(s)": [2.57], "Sc1–Sc(s)": [3.22, 3.27, 3.38, 3.43], "Br2–Sc(s)": [2.74, 2.99]}, "bader_charge_e": -0.4, "bader_charges_e": {"Sc1": 0.38, "Br2": -0.79}, "work_function_eV": {"clean": 2.93, "with_it": 3.41}, "d_band_centre_of_the_bonded_atoms_when_clean_eV": 1.38, "moment_of_the_cell_μB": 0.7, "largest_move_of_a_slab_atom_Å": 0.22, "wavenumbers_cm-1": "41i 52 60 85 123 200", "structure_Å": "Sc1 0.00 0.00 2.07; Br2 -0.78 -3.59 2.41; Si(s) 0.10 0.14 -0.50; Sc(s) -2.56 0.22 0.05; Sc(s) 2.74 0.16 0.09; Sc(s) 0.30 -2.55 0.12; Sc(s) -0.10 2.79 0.08; Sc(s) -2.05 -5.08 0.16"}}, "run_times": ["a search for a fragment's poses with the learned potential PET-MAD (66 atoms): 104 s on 16 vCPUs (Intel Xeon).", "a search for a step's saddles with the learned potential PET-MAD (66 atoms): 355 s on 16 vCPUs (Intel Xeon).", "rev-vdW-DF2 search for a saddle and its ends in our DFT code, with the learned potential PET-MAD choosing the steps (66 atoms): 676 s on 16 vCPUs (AMD EPYC).", "rev-vdW-DF2 relaxation of a slab in our DFT code (64 atoms): 66 s on 16 vCPUs (Intel Xeon).", "rev-vdW-DF2 single point on a slab in our DFT code, with a search for lower electronic states, 3 runs (64 to 66 atoms): 38 to 669 s each on 16 vCPUs (AMD EPYC, Intel Xeon).", "r²SCAN+rVV10 single point on a slab in our DFT code, with a search for lower electronic states, 2 runs (64 to 66 atoms): 267 to 627 s each on 16 vCPUs (Intel Xeon).", "optB88-vdW single point on a slab in our DFT code, with a search for lower electronic states, 2 runs (64 to 66 atoms): 47 to 385 s each on 16 vCPUs (AMD EPYC).", "RPBE single point on a slab in our DFT code, with a search for lower electronic states, 2 runs (64 to 66 atoms): 60 to 394 s each on 16 vCPUs (Intel Xeon).", "searches for saddles and their ends with a learned potential, and not DFT (66 atoms): 4 s on one shared H100.", "rev-vdW-DF2 force constants of an adsorbate by finite differences in our DFT code (66 atoms): 205 s on 16 vCPUs (AMD EPYC)."]}